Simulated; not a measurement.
{"formula": "CrAsS4", "space_group": "C2/m", "property": "relaxed structure and formation energy", "method": {"name": "r²SCAN+rVV10", "program": "dft", "known_error": "On layered crystals in our tests, it missed measured formation enthalpies by 0.08 eV per atom and volumes by 1.9% on average. Its competing phases and elements may have used any of our builds. Put on one zero, their energies agreed within 0.13 meV per atom in nine of ten, but about one magnetic run in fifty ended in another state."}, "notes": ["A learned potential took the relaxation's first steps, and DFT finished it. No distortion of lower symmetry was looked for, except any that an order of spins or orbitals brings, so the crystal may be unstable against one.", "The hull is built from a list of measured and predicted phases of these elements, in the same method. Most of those were relaxed by a learned potential and then loosely by DFT, which in a few left the potential's cell as it was.", "In our tests the cohesive energies of 22 transition metals missed by 0.4 eV per atom on average, and a compound carries its elements' errors in proportion.", "A label such as S1 counts that element's sites, in the structure's order.", "Its gap is called direct or indirect in the zone of the magnetic cell, which is twice as large as the crystal's primitive cell and folds its bands.", "r²SCAN+rVV10 can choose the wrong magnetic order, or give one to a crystal that really has none."], "caution": "Some of these results are doubtful; see the notes after them.", "values": {"formation_energy_eV_per_atom": -0.446, "energy_above_hull_meV_per_atom": 67, "cohesive_energy_eV_per_atom": 3.63, "band_gap_eV": 0.3, "gap_is_direct": true, "least_direct_gap_eV": 0.3, "density_g_per_cm3": 3.66, "volume_Å3_per_atom": 19.3, "magnetic_order": "antiferromagnetic", "kind_of_order_is_decided_in_this_method": true, "net_moment_μB_per_formula_unit": 0.0, "dimensions_of_bonding": 2, "is_polar": false, "nearest_neighbours_Å": {"As–S": 2.34, "Cr–S": 2.36}, "neighbours": {"Cr": "6 S (2 at 2.36 and 4 at 2.39 Å) [CrS₆ octahedron]", "As": "6 S (2 at 2.34 and 4 at 2.42 Å) [AsS₆ octahedron]", "S1": "1 Cr at 2.36 Å and 2 As at 2.42 Å", "S2": "1 As at 2.34 Å and 2 Cr at 2.39 Å"}, "shortest_distances_of_other_pairs_Å": {"Cr–Cr": 3.39}, "lowest_mixture_of_other_formulas": [{"formula": "As2S3", "space_group": "P2_1/c", "share_of_atoms": 0.417, "formation_energy_eV_per_atom": -0.172, "structure_is_from": "the Materials Project"}, {"formula": "Cr2S3", "space_group": "R-3", "share_of_atoms": 0.417, "formation_energy_eV_per_atom": -1.059, "structure_is_from": "the Materials Project"}, {"formula": "S", "share_of_atoms": 0.167}], "energy_above_that_mixture_meV_per_atom": 67}, "structure": {"cell": {"a": 13.147, "b": 3.391, "c": 5.934, "beta": 118.87}, "sites": [["Cr", "2a", 0, 0, 0], ["As", "2d", 0, 0.5, 0.5], ["S", "4i", 0.1191, 0, 0.4508], ["S", "4i", 0.3852, 0, 0.052]], "relaxed_in": "r²SCAN+rVV10", "before_relaxation": {"source": "a calculated one from the Alexandria database", "space_group": "C2/m", "cell": {"a": 13.949, "b": 3.387, "c": 6.04, "beta": 114.36}, "sites": [["Cr", "2a", 0, 0, 0], ["As", "2d", 0, 0.5, 0.5], ["S", "4i", 0.1083, 0, 0.422], ["S", "4i", 0.3965, 0, 0.0661]]}}, "notes_on_the_results": {"notes": ["Through its 6 S, Cr shares edges with 2 Cr and 4 As. Through its 6 S, As shares edges with 4 Cr and 2 As.", "The strongest bonds, judged by their lengths, form layers, and the shortest contact between those is S–S at 3.59 Å.", "The formation energy is relative to antiferromagnetic bcc Cr, grey As and orthorhombic S₈.", "Another structure of this formula, one built by analogy in space group C2/m too, lies 1 meV per atom below the crystal, which counts as a tie, and its volume is about 10% larger.", "Against the structure on which the magnetic orders were first compared, the lowest one's relaxation strains the crystal by up to 2.4%.", "Calculated moments can open a gap as narrow as this crystal's in one that is really a metal, as r²SCAN's do in TaSe₂, though a real gap may also be wider."]}, "run_times": {"relaxation_and_ground_state": ["The learned potential PET-OMat, first guess at the structure, which DFT may not use (6 atoms): 8 s on 4 vCPUs (AMD EPYC).", "r²SCAN+rVV10 single point, 3 runs (6 atoms): from 8 s (64 k-points, spin-polarised) to 13 s (288 k-points, spin-polarised, light settings) on 4 vCPUs (AMD EPYC), summing to 30 s.", "r²SCAN+rVV10 single point, 18 runs (spin-polarised, light settings): from 6 s (6 atoms, 360 k-points) to 29 s (24 atoms, 128 k-points) on 16 vCPUs (AMD EPYC), summing to 3.0 min.", "r²SCAN+rVV10 relaxation, 7 runs (spin-polarised): from 19 s (6 atoms, 384 k-points, 7 steps) to 35 s (6 atoms, 972 k-points, 7 steps) on 16 vCPUs (AMD EPYC), summing to 2.8 min.", "r²SCAN+rVV10 single point with band energies, 2 runs (12 atoms, 6×6×6 k-mesh, spin-polarised): 20 s (bands at 53 k-points) and 21 s (bands at 260 k-points) on 16 vCPUs (AMD EPYC).", "Together these used 1.8 vCPU-hours."]}}